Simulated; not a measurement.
{"formula": "Rb2S", "space_group": "Fm-3m", "property": "lattice thermal conductivity", "of": {"temperature_K": 300}, "method": {"name": "the phonons' Boltzmann equation with three-phonon, four-phonon and isotope scattering, and wave-like tunnelling between branches, on forces from r²SCAN+rVV10", "program": "The DFT code, phono3py 4.13 and FourPhonon 1.3, with our own scripts for the force constants", "known_error": "In our test of r²SCAN near 300 K on 44 crystals that are bonded in three dimensions, it lay typically 13% above single crystals' measured values and 50% above polycrystals', and one in ten was off by a factor of 2."}, "notes": ["The conductivity is a mean over directions, for the perfect lattice as it is at 0 K, whether or not that survives to this temperature.", "The force constants were fitted to the forces in 70 randomly displaced supercells, with Born charges found by perturbation theory with r²SCAN.", "The strongest bonds set the cubic forces' share, which says little of a loosely held atom.", "The carriers' medians are weighted by the heat that each mode carries, and that of the free path needn't be the product of the other two. These medians follow whichever modes still carry the heat, so more scattering can raise them.", "Branches are counted from the lowest at each wavevector.", "The phonons' mesh has 4,913 wavevectors, and a listed mode's share of the heat is that of all its equivalent wavevectors together. The modes nearest Γ also stand for the longer waves that the mesh misses, so their shares, and those of the lowest frequencies, depend on the mesh. The four-phonon rates are sampled at random, so the lifetime and share of a mode that is scattered mostly that way can be far off.", "Tunnelling between branches is in the conductivity, and is left out of the shares of the heat and of the medians.", "Wavevectors q are in the reciprocal axes of the conventional cell.", "The remaining notes are on the crystal's structure and ground state.", "The gap in r²SCAN+rVV10 is typically 20 to 30% too narrow, by our tests."], "structure": {"cell": {"a": 7.707}, "sites": [["Rb", "8c", 0.25, 0.25, 0.25], ["S", "4a", 0, 0, 0]], "relaxed_in": "r²SCAN+rVV10", "starting_structure": "a measured one from the Crystallography Open Database"}, "values": {"conductivity_W_per_m_K": 3.3, "isotopically_pure_conductivity_W_per_m_K": 3.3, "conductivity_in_100_nm_grains_W_per_m_K": 2.3, "frequency_below_which_heat_is_carried_in_100_nm_grains_cm-1": {"50%": 47, "90%": 78}, "percent_of_heat_by_the_lowest_three_branches_in_100_nm_grains": 85, "lattice_thermal_diffusivity_mm2_per_s": 3.1, "isochoric_heat_capacity_MJ_per_m3_K": 1.06, "heat_carriers": {"median_free_path_nm": 27, "median_speed_km_per_s": 1.6, "median_lifetime_ps": 13, "percent_of_heat_capacity_that_carries_half_the_heat": 3.5}, "frequency_below_which_heat_is_carried_cm-1": {"50%": 41, "90%": 72}, "percent_of_heat_by_frequency_cm-1": {"0 to 10": 7, "10 to 20": 17, "20 to 30": 12, "30 to 40": 13, "40 to 50": 18, "50 to 60": 17, "60 to 70": 5, "70 to 80": 5, "80 to 90": 3, "over 90": 3}, "percent_of_heat_by_branch": {"1": 24, "2": 39, "3": 26, "4": 4, "5": 3, "6": 2, "7 to 9": 2}, "modes_that_carry_the_most_heat": [{"branch": 3, "at": "q = (1/17, 1/17, 1/17)", "equivalent_wavevectors": 8, "frequency_cm-1": 13, "speed_km_per_s": 3.0, "lifetime_ps": 95, "percent_of_heat": 3.0}, {"branch": 1, "at": "q = (1/17, 1/17, 1/17)", "equivalent_wavevectors": 8, "frequency_cm-1": 7, "speed_km_per_s": 1.7, "lifetime_ps": 320, "percent_of_heat": 3.0}, {"branch": 2, "at": "q = (1/17, 1/17, 1/17)", "equivalent_wavevectors": 8, "frequency_cm-1": 7, "speed_km_per_s": 1.7, "lifetime_ps": 320, "percent_of_heat": 3.0}, {"branch": 3, "at": "q = (2/17, 0, 0)", "equivalent_wavevectors": 6, "frequency_cm-1": 16, "speed_km_per_s": 3.2, "lifetime_ps": 99, "percent_of_heat": 2.4}, {"branch": 2, "at": "q = (2/17, 2/17, 0)", "equivalent_wavevectors": 12, "frequency_cm-1": 13, "speed_km_per_s": 1.7, "lifetime_ps": 210, "percent_of_heat": 2.4}, {"branch": 2, "at": "q = (3/17, 3/17, 1/17)", "equivalent_wavevectors": 24, "frequency_cm-1": 19, "speed_km_per_s": 1.7, "lifetime_ps": 110, "percent_of_heat": 1.9}, {"branch": 3, "at": "q = (3/17, 1/17, 1/17)", "equivalent_wavevectors": 24, "frequency_cm-1": 26, "speed_km_per_s": 3.1, "lifetime_ps": 26, "percent_of_heat": 1.8}, {"branch": 2, "at": "q = (3/17, 1/17, 1/17)", "equivalent_wavevectors": 24, "frequency_cm-1": 14, "speed_km_per_s": 1.7, "lifetime_ps": 65, "percent_of_heat": 1.4}], "heat_capacity_weighted_anharmonic_linewidth_percent_of_frequency": 3.2, "cubic_forces_at_classical_thermal_displacements_percent_of_harmonic": 29, "four_phonon_percent_of_heat_carrying_phonons_scattering": 18, "tunnelling_percent_of_conductivity": 2}, "ground_state": {"method": "r²SCAN+rVV10", "program": "dft", "energy_above_hull_meV_per_atom": 0, "magnetic_order": "none"}, "notes_on_the_results": {"notes": ["The conductivity would be 27% higher without four-phonon scattering, and 6% lower in the relaxation-time approximation.", "Our own correction for the longest sound waves, which phono3py's mesh samples poorly, gives 7% of the conductivity.", "The grains' walls are taken to scatter every phonon. The conductivity in grains includes 0.07 W/(m K) of tunnelling, which was calculated again with the walls' scattering added to the modes' widths.", "By the fitted force constants, the lowest optical mode at Γ is 84 cm⁻¹, with 100% of its kinetic energy on Rb; and the lowest mode of the waves that double the cell, at L, is 45 cm⁻¹, moving the atoms mostly across the wavevector, with 83% of its kinetic energy on Rb and 17% on S. A mode can be low because its atoms are heavy, so these shares needn't show which atom is held most loosely.", "A separate calculation of its harmonic spectrum, by frozen waves, found no imaginary mode at its own wavevectors."]}, "run_times": {"this_property": ["Drawing of randomly displaced supercells: 1 s on 4 vCPUs (AMD EPYC).", "r²SCAN+rVV10 single point, 44 runs: from 6 s (21 atoms, 12 k-points) to 18 s (30 atoms, 18 k-points) on 16 vCPUs (AMD EPYC), summing to 6.7 min.", "r²SCAN+rVV10 single point, 30 runs: from 9 s (18 atoms, 2×2×2 k-mesh) to 16 s (27 atoms, 6 k-points) on 4 vCPUs (AMD EPYC), summing to 6.6 min.", "r²SCAN DFPT permittivity and Born charges with their ground state (3 atoms, 5×5×5 k-mesh, further k-points of its own for the field's response): 10 s on 4 vCPUs (AMD EPYC).", "phono3py and FourPhonon, phonon Boltzmann transport with three-phonon scattering and randomly sampled four-phonon processes, after a fit of force constants to given forces (3 atoms, 4,913 three-phonon q-points): 89 s on 16 vCPUs (Intel Xeon).", "Together these used 2.6 vCPU-hours."]}}